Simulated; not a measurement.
{"formula": "NbMnAu2", "space_group": "P4/mmm", "property": "Bader charges", "method": {"name": "r²SCAN, with Bader's analysis of the density", "program": "our DFT code", "known_error": "In our tests on over 100 crystals, our DFT code's and VASP's mean charges of an element differed by 0.01 e in the median, and by about 0.3 e at most, in perchlorates, where our DFT code's match a calculation with all the electrons."}, "notes": ["A Bader charge is not an oxidation state: in a salt it's usually smaller, and in an alloy it also counts how the atoms share the space.", "Our own script averages the atoms' charges, and gives any maximum of the density on a bond between two like atoms of a non-metal or metalloid to those atoms.", "Electrons between the atoms, as in an electride, count as an atom's unless the density has a maximum there.", "The values leave out spin–orbit coupling.", "The remaining notes are on the crystal's structure and ground state.", "r²SCAN can give a metal moments that are too large, or that the real one lacks, and can choose the wrong order."], "values": {"mean_charges_e": {"Nb": 1.01, "Mn": 0.85, "Au": -0.93}, "mean_basin_volumes_Å3": {"Nb": 14.7, "Mn": 11.7, "Au": 20.4}}, "structure": {"cell": {"a": 2.894, "c": 8.035}, "sites": [["Nb", "1a", 0, 0, 0], ["Mn", "1b", 0, 0, 0.5], ["Au", "2h", 0.5, 0.5, 0.2599]], "relaxed_in": "r²SCAN", "starting_structure": "a calculated one from the Alexandria database"}, "ground_state": {"method": "r²SCAN", "program": "our DFT code", "energy_above_hull_meV_per_atom": 67, "magnetic_order": "antiferromagnetic"}, "run_times": {"this_property": ["Our DFT code, r²SCAN single point with Bader charges (8 atoms, 800 k-points, spin-polarised): 63 s on 4 vCPUs (Intel Xeon)."]}}